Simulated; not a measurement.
{"formula": "YBS3", "space_group": "P2_1/c", "property": "band gap under pressure", "method": {"name": "r²SCAN, from cells of slightly less and more volume with the shape and atoms relaxed, at 0 K", "program": "dft", "known_error": "In our tests of r²SCAN on nine mostly stiff crystals without moments, the gap's dE/d ln V was on average 1.0 eV from the measured one and its dE/dP 7 meV per GPa, though a soft crystal's error per GPa can be many times that."}, "notes": ["The remaining notes are on the crystal's structure and ground state.", "The gap in r²SCAN is typically 20 to 30% too narrow, by our tests."], "values": {"gap_slope_with_pressure_meV_per_GPa": -22.9, "gap_slope_with_log_volume_eV": 1.37, "least_direct_gap_slope_with_log_volume_eV": 1.87, "hydrostatic_bulk_modulus_GPa": 59.6}, "structure": {"cell": {"a": 6.262, "b": 7.133, "c": 10.463, "beta": 124.07}, "sites": [["Y", "4e", 0.2028, 0.1282, 0.2474], ["B", "4e", 0.1972, 0.6521, 0.0936], ["S", "4e", 0.0617, 0.1973, 0.9321], ["S", "4e", 0.2756, 0.6855, 0.9523], ["S", "4e", 0.3843, 0.0041, 0.7551]], "relaxed_in": "r²SCAN", "starting_structure": "a calculated one from the Alexandria database"}, "ground_state": {"method": "r²SCAN", "program": "dft", "energy_above_hull_meV_per_atom": 28, "band_gap_eV": 2.27, "magnetic_order": "none"}, "notes_on_the_results": {"notes": ["With 2% less and more volume (steps of 0.02 in ln V), and the shape and atoms relaxed, the pressure changes by +1.25 and −1.13 GPa, which is a bulk modulus of 59.6 GPa. Each 1% of volume changes a by 0.44%, b by 0.24% and c by 0.30%, and the angles too.", "The r²SCAN gap changes by −27 meV when squeezed and by +28 meV when stretched, so dE/d ln V is 1.37 eV and dE/dP is −22.9 meV per GPa.", "The least direct gap changes by −38 meV when squeezed and by +37 meV when stretched, so its dE/d ln V is 1.87 eV and its dE/dP is −31.4 meV per GPa."]}, "run_times": {"this_property": ["r²SCAN relaxation in a fixed cell, 9 runs (20 atoms, 120 k-points): from 14 s (3 steps) to 29 s (6 steps) on 16 vCPUs (AMD EPYC), summing to 3.1 min.", "r²SCAN single point with band energies, 3 runs (20 atoms, 24 k-points, bands at 43 k-points): 8 to 12 s each on 16 vCPUs (AMD EPYC), summing to 30 s.", "Together these used 58 vCPU-minutes."]}}